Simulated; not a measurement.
{"material": "amorphous SiO₂/largely crystalline HfO₂ with an oxide layer of 75% Li and 25% Pb", "family": "dipole layers between amorphous silica and largely crystalline hafnia", "design": {"dopant": "Li", "codopant": "Pb", "share": 25}, "added_cations_1e14_per_cm2": {"Li": 5.44, "Pb": 1.81}, "method": "Learned potentials made this structure. NEP89 quenched the two films, and PET-MAD relaxed them, and then, with every mass set to 25 u, melted the middle of the stack at 5000 K, held it at 3200 K for 4.5 ps, cooled it to 1400 K in 9 ps and then to 100 K, and relaxed it. r²SCAN at 500 eV (PAW, Γ point, dipole correction) then relaxed it for up to 12 steps, towards 0.12 eV/Å. Atoms tagged 0 stayed where the potentials put them, and those tagged 2 moved as one body. The undoped stacks' and crystalline oxides' values were calculated beforehand in the DFT code, with the same PAW files. A threshold shift is the vacuum step of a blank, which is the same stack with a layer of HfO₂, less this stack's.", "check_against_measurements": "This method missed its check: for six elements, differences between mean shifts were 0.32 V off, where 0.25 was allowed and predicting no change gives 0.44. That supports a large change's direction, and not its size. The other quantities are unchecked. No measured shift was compared for Li. No measured shift was compared for Pb.", "limits": "There is no silicon channel, gate metal or fixed charge, and the layer was put at the interface by hand. The potentials have no explicit long-range electrostatics. PET-MAD's energies favour large dipoles more than r²SCAN's do, so it probably exaggerates differences between layers. The slab's free faces can set its gap. The melt's height is fixed by an assumed volume for each oxide, which the added thickness mostly repeats.", "note": "This is one small glass. Its step scatters from glass to glass by 0.6 to 1.2 V, depending on the layer, so only the mean of many is a prediction. A state's shares are as the DFT code divides it among the atoms, and another division would give other shares.", "zero_of_the_shifts": "The blank only adds HfO₂ to HfO₂, which should shift nothing, yet its vacuum step lies 0.26 ± 0.05 V from that of the stack with no layer, for an unknown cause. So the zero of these shifts is unsure by about that much, and those from the blank were mostly more negative than the measured ones.", "threshold_shift_of_all_cells_V": {"mean": -0.996, "standard_error": 0.079, "cells": 126, "mean_from_the_stack_with_no_layer": -0.726}, "r2SCAN": {"vacuum_step_hafnia_less_silica_eV": 0.03, "slab_gap_eV": 3.663, "highest_filled_state_shares": {"O": 0.95, "Si": 0.0, "Hf": 0.05, "Li": 0.0, "Pb": 0.0}, "lowest_empty_state_shares": {"O": 0.5, "Si": 0.04, "Hf": 0.19, "Li": 0.03, "Pb": 0.24}, "threshold_shift_V": -1.71, "largest_force_left_eV_per_angstrom": 0.096, "dopants": {"Li": {"effective_coordination_number": 3.42, "oxygen_bond_angstrom": 1.966, "share_of_its_oxygens_on_Si": 0.38, "share_of_its_oxygens_on_Hf": 0.81}, "Pb": {"effective_coordination_number": 3.17, "oxygen_bond_angstrom": 2.301, "share_of_its_oxygens_on_Si": 0.38, "share_of_its_oxygens_on_Hf": 0.75}}, "Si_O_Si_bridges": 43, "oxygens_on_one_Si": 10, "O_O_bonds": 0}, "structure_from_the_learned_potentials": {"cell_angstrom": [10.5, 10.5, 28.0], "elements": "O O Si O O Si O Si Si O O O Si O O O O O O O O O O Si O O O O O Si Si O Si Si O O O O Si O O O O Si Si O Si Si Si O O Si Si O Si O O O Si O O O Si O Si O O Si O O O Si O O Hf O O O Hf O Hf O O O O O O Hf O O Hf O O O O O Hf O Hf O Hf O Hf O Hf Hf O Hf Hf Hf O Hf O O Hf O O Hf O Hf O Hf O O O O O O O O Hf Hf O Hf O O O O Hf O Hf O O O O Li Li Pb Pb O O O Li Li Li O Li", "tags": "1011100100000111101111000110011001011110001000101000001011010010000110101212212112111221121111211222112222122221212121221122122111121112222112121111111111111", "positions_angstrom": [[6.183, 8.157, 14.01], [4.267, 9.809, 8.716], [0.335, 10.352, 13.653], [1.77, 9.841, 12.989], [8.447, 7.761, 15.751], [1.011, 0.326, 6.669], [6.202, 9.382, 6.796], [4.542, 1.255, 10.827], [4.406, 6.244, 7.138], [1.91, 1.123, 5.568], [3.037, 5.492, 7.528], [6.726, 3.792, 5.108], [10.164, 8.204, 6.556], [1.187, 6.506, 9.831], [7.534, 10.413, 13.141], [9.81, 9.19, 14.094], [7.884, 1.879, 11.513], [7.624, 4.59, 7.526], [2.204, 9.452, 10.392], [4.692, 2.476, 11.859], [10.043, 0.716, 12.5], [3.236, 1.302, 9.847], [8.337, 10.475, 7.786], [10.288, 6.881, 9.098], [7.386, 8.302, 8.835], [1.959, 4.028, 9.3], [8.547, 9.849, 10.75], [5.408, 3.419, 7.39], [9.9, 5.67, 8.092], [2.862, 9.415, 11.879], [6.554, 7.163, 12.812], [10.489, 1.35, 7.374], [3.357, 1.663, 6.094], [1.78, 5.139, 10.462], [8.288, 2.269, 6.455], [0.757, 4.586, 11.559], [3.214, 5.454, 11.212], [9.254, 3.868, 13.018], [8.039, 8.355, 10.329], [9.252, 4.658, 5.604], [2.946, 2.609, 7.375], [0.332, 9.541, 5.943], [4.192, 10.418, 11.797], [2.288, 4.052, 7.704], [7.985, 3.82, 6.136], [8.599, 2.178, 9.09], [7.26, 2.215, 10.068], [4.647, 9.438, 7.175], [2.823, 10.357, 9.199], [0.233, 6.815, 5.921], [1.908, 10.267, 7.893], [6.268, 4.406, 8.379], [8.918, 1.454, 7.693], [4.84, 5.424, 5.772], [0.207, 4.558, 13.072], [10.433, 8.205, 8.17], [3.373, 7.931, 12.244], [6.56, 3.742, 9.848], [7.622, 9.087, 7.45], [9.233, 7.242, 10.276], [4.16, 0.255, 6.322], [5.475, 5.844, 8.346], [8.524, 0.431, 11.996], [4.175, 7.852, 6.928], [10.364, 5.351, 6.56], [8.543, 8.26, 6.397], [1.026, 4.237, 6.702], [3.704, 6.373, 12.505], [5.327, 6.132, 12.399], [4.233, 2.712, 5.178], [5.954, 1.219, 9.934], [5.255, 3.833, 5.793], [8.367, 0.553, 15.837], [6.761, 0.714, 22.832], [6.587, 2.417, 18.738], [6.764, 4.214, 22.841], [1.509, 0.712, 22.832], [8.279, 1.303, 18.543], [2.805, 9.454, 22.463], [0.227, 6.101, 16.853], [6.554, 5.713, 18.653], [9.531, 2.462, 21.072], [5.637, 0.622, 19.205], [5.997, 9.226, 16.389], [5.956, 3.714, 14.37], [9.202, 7.714, 22.884], [6.809, 5.96, 20.88], [7.829, 4.44, 14.213], [5.444, 4.167, 19.282], [6.806, 9.464, 20.874], [9.501, 7.809, 17.452], [0.437, 0.669, 19.153], [0.296, 5.996, 13.852], [8.072, 9.066, 18.254], [6.81, 2.47, 20.878], [7.829, 3.989, 18.486], [9.567, 4.548, 17.672], [1.557, 5.958, 20.88], [2.808, 2.458, 22.466], [6.761, 7.715, 22.833], [6.096, 9.343, 18.361], [8.479, 6.292, 18.248], [8.057, 9.46, 22.458], [4.277, 9.456, 21.072], [0.143, 0.712, 21.358], [8.058, 2.46, 22.462], [5.582, 2.611, 17.032], [8.058, 5.961, 22.465], [2.806, 5.956, 22.467], [0.143, 7.711, 21.359], [3.951, 7.708, 22.89], [1.689, 2.557, 15.472], [3.956, 4.206, 22.892], [1.193, 3.67, 14.009], [5.392, 7.708, 21.362], [0.42, 7.798, 19.148], [4.28, 5.958, 21.079], [9.68, 0.861, 17.258], [1.509, 7.708, 22.835], [0.146, 4.211, 21.362], [2.662, 4.379, 16.323], [1.495, 9.49, 18.77], [9.202, 0.708, 22.883], [9.529, 9.462, 21.067], [5.729, 5.604, 16.755], [3.95, 0.703, 22.885], [1.56, 2.468, 20.879], [0.835, 0.812, 14.892], [0.271, 4.282, 19.216], [5.641, 7.564, 19.118], [1.757, 5.971, 15.388], [5.397, 4.21, 21.366], [3.203, 5.819, 13.903], [4.727, 3.97, 16.009], [3.606, 2.264, 15.159], [4.282, 2.461, 21.079], [1.556, 9.459, 20.876], [9.205, 4.209, 22.886], [5.391, 0.708, 21.36], [0.183, 9.546, 17.165], [7.733, 9.444, 14.922], [1.513, 4.211, 22.84], [2.5, 7.586, 16.028], [9.53, 5.961, 21.076], [3.289, 9.633, 17.999], [1.064, 2.578, 19.067], [9.494, 7.293, 14.109], [3.55, 9.457, 15.812], [5.337, 1.492, 13.851], [7.767, 6.248, 13.397], [6.97, 7.872, 11.423], [0.27, 2.592, 17.013], [8.379, 10.182, 19.672], [4.98, 4.268, 11.368], [6.15, 7.272, 15.795], [8.741, 4.266, 15.838], [1.227, 5.961, 19.058]]}, "structure_after_r2SCAN": {"cell_angstrom": [10.5, 10.5, 28.0], "elements": "O O Si O O Si O Si Si O O O Si O O O O O O O O O O Si O O O O O Si Si O Si Si O O O O Si O O O O Si Si O Si Si Si O O Si Si O Si O O O Si O O O Si O Si O O Si O O O Si O O Hf O O O Hf O Hf O O O O O O Hf O O Hf O O O O O Hf O Hf O Hf O Hf O Hf Hf O Hf Hf Hf O Hf O O Hf O O Hf O Hf O Hf O O O O O O O O Hf Hf O Hf O O O O Hf O Hf O O O O Li Li Pb Pb O O O Li Li Li O Li", "tags": "1011100100000111101111000110011001011110001000101000001011010010000110101212212112111221121111211222112222122221212121221122122111121112222112121111111111111", "positions_angstrom": [[6.242, 8.097, 14.012], [4.267, 9.809, 8.716], [0.396, 10.31, 13.632], [1.828, 9.799, 12.974], [8.562, 7.672, 15.735], [1.011, 0.326, 6.669], [6.202, 9.382, 6.796], [4.56, 1.258, 10.811], [4.406, 6.244, 7.138], [1.91, 1.123, 5.568], [3.037, 5.492, 7.528], [6.726, 3.792, 5.108], [10.164, 8.204, 6.556], [1.19, 6.498, 9.817], [7.613, 10.377, 13.165], [9.892, 9.124, 14.051], [7.898, 1.848, 11.516], [7.624, 4.59, 7.526], [2.208, 9.458, 10.381], [4.733, 2.465, 11.846], [10.097, 0.675, 12.476], [3.252, 1.314, 9.829], [8.337, 10.475, 7.786], [10.288, 6.881, 9.098], [7.386, 8.302, 8.835], [1.958, 4.015, 9.286], [8.559, 9.841, 10.734], [5.408, 3.419, 7.39], [9.9, 5.67, 8.092], [2.907, 9.398, 11.851], [6.605, 7.116, 12.806], [10.489, 1.35, 7.374], [3.357, 1.663, 6.094], [1.817, 5.139, 10.441], [8.288, 2.269, 6.455], [0.844, 4.561, 11.561], [3.283, 5.47, 11.102], [9.316, 3.828, 12.964], [8.043, 8.351, 10.33], [9.252, 4.658, 5.604], [2.946, 2.609, 7.375], [0.332, 9.541, 5.943], [4.222, 10.408, 11.751], [2.288, 4.052, 7.704], [7.985, 3.82, 6.136], [8.599, 2.178, 9.09], [7.271, 2.205, 10.077], [4.647, 9.438, 7.175], [2.827, 10.368, 9.2], [0.233, 6.815, 5.921], [1.908, 10.267, 7.893], [6.268, 4.406, 8.379], [8.918, 1.454, 7.693], [4.84, 5.424, 5.772], [0.276, 4.505, 13.067], [10.433, 8.205, 8.17], [3.454, 7.921, 12.172], [6.574, 3.735, 9.844], [7.622, 9.087, 7.45], [9.236, 7.237, 10.27], [4.16, 0.255, 6.322], [5.475, 5.844, 8.346], [8.567, 0.405, 11.998], [4.175, 7.852, 6.928], [10.364, 5.351, 6.56], [8.543, 8.26, 6.397], [1.026, 4.237, 6.702], [3.759, 6.358, 12.42], [5.381, 6.091, 12.361], [4.233, 2.712, 5.178], [5.969, 1.213, 9.91], [5.255, 3.833, 5.793], [8.515, 0.432, 15.864], [6.965, 0.555, 22.799], [6.787, 2.269, 18.71], [6.968, 4.054, 22.809], [1.714, 0.553, 22.8], [8.493, 1.162, 18.532], [3.01, 9.295, 22.431], [0.375, 6.002, 16.809], [6.743, 5.565, 18.639], [9.735, 2.303, 21.04], [5.833, 0.484, 19.175], [6.136, 9.121, 16.392], [6.064, 3.626, 14.362], [9.407, 7.555, 22.852], [7.013, 5.801, 20.848], [7.926, 4.391, 14.2], [5.638, 4.01, 19.245], [7.01, 9.305, 20.842], [9.649, 7.687, 17.435], [0.642, 0.522, 19.108], [0.355, 5.931, 13.85], [8.215, 8.922, 18.243], [7.014, 2.311, 20.846], [8.011, 3.843, 18.418], [9.751, 4.427, 17.641], [1.762, 5.799, 20.848], [3.012, 2.299, 22.434], [6.966, 7.556, 22.801], [6.242, 9.194, 18.373], [8.657, 6.156, 18.236], [8.262, 9.301, 22.426], [4.482, 9.297, 21.04], [0.348, 0.553, 21.326], [8.262, 2.301, 22.43], [5.749, 2.456, 17.0], [8.262, 5.802, 22.433], [3.011, 5.796, 22.435], [0.347, 7.552, 21.327], [4.155, 7.549, 22.858], [1.806, 2.487, 15.44], [4.16, 4.047, 22.86], [1.256, 3.598, 13.993], [5.596, 7.549, 21.33], [0.596, 7.646, 19.108], [4.484, 5.799, 21.047], [9.886, 0.732, 17.245], [1.714, 7.548, 22.803], [0.351, 4.052, 21.33], [2.808, 4.296, 16.264], [1.675, 9.328, 18.738], [9.407, 0.549, 22.851], [9.734, 9.303, 21.034], [5.918, 5.467, 16.722], [4.155, 0.544, 22.853], [1.764, 2.309, 20.846], [0.892, 0.76, 14.873], [0.458, 4.148, 19.174], [5.812, 7.4, 19.097], [1.88, 5.886, 15.357], [5.601, 4.051, 21.334], [3.208, 5.767, 13.771], [4.881, 3.845, 16.039], [3.716, 2.151, 15.155], [4.487, 2.301, 21.046], [1.76, 9.3, 20.844], [9.41, 4.05, 22.854], [5.596, 0.549, 21.328], [0.361, 9.4, 17.128], [7.841, 9.366, 14.939], [1.718, 4.052, 22.808], [2.705, 7.461, 15.977], [9.735, 5.802, 21.044], [3.48, 9.447, 17.984], [1.25, 2.435, 19.048], [9.577, 7.239, 14.082], [3.735, 9.353, 15.789], [5.412, 1.417, 13.83], [7.824, 6.195, 13.361], [6.985, 7.855, 11.42], [0.425, 2.496, 16.992], [8.561, 10.036, 19.652], [5.067, 4.252, 11.431], [6.346, 7.161, 15.802], [8.898, 4.201, 15.777], [1.434, 5.813, 19.034]]}, "run_times": ["melt and quench of 2 cells with the learned potential PET-MAD, 64 runs (157 atoms): 3,296 to 5,521 s each on 4 vCPUs (AMD EPYC, Intel Xeon).", "r²SCAN relaxation, 126 runs (157 atoms): 100 to 691 s each on 16 vCPUs (AMD EPYC, Intel Xeon).", "HSE06 single point, 4 runs (157 atoms): 333 to 671 s each on 16 vCPUs (AMD EPYC, Intel Xeon)."]}